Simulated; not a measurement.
{"subject": "A step of wet etching: the Si–N bond of Si(OSiH₃)₃–NHSiH₃, attacked in water by F⁻, with 3 further water molecules", "context": "The cluster is a free molecule that stands for one site of silicon oxynitride, with no lattice to hold it. The etchant is met in ammonium fluoride and buffered HF. Clusters and etchants are crossed systematically, so this needn't be a workable etch, and one step's rate isn't a film's etch rate.", "cluster_smiles": "[SiH3]O[Si:1](O[SiH3])(O[SiH3])[NH:2][SiH3]", "etchant_smiles": "[F-:3]", "numbered_atoms": "1 is the centre, 2 leaves it, and 3 or an atom like it attacks. Protons on N, O, S and halogens are free to move, so the names are of the starting forms.", "total_charge": -1, "method": {"search": "A learned potential (OrbMol-v2), with a correction for the solvent that we fitted to DFT, searched at random for the complexes, intermediates and saddles, with protons passing directly or by way of the other molecules. It kept only paths on which the named etchant breaks the named bond, though a water may bind the centre too, and which leave the cluster's other bonds whole. So an attack by another of the molecules, on another bond or on a capping group may be faster. Most of that search ran on a quicker network that we taught to copy the potential, which then refined the lowest. All structures are closed shells, so no path by way of radicals, or of the solid's own electrons and holes, was searched.", "structures_and_vibrations": "B3LYP-D4 in PySCF, in a C-PCM continuum of water with SMD's radii (but at least 2 Å for metals), then converged the lowest candidates, followed each saddle downhill to both its ends by relaxations in short steps, and gave the vibrations, by differences of its forces. Its basis is def2-SVP on H to F, and def2-TZVP on heavier atoms without the main groups' f functions, with diffuse functions on N, chalcogens and halogens. Every structure, vibration and energy here is from DFT or beyond. ", "energies": "Final energies are single points by PySCF, in the def2-TZVPD basis with density fitting, in SMD's continuum of water at 25 °C, with SMD18's radii for Br and I and at least 2 Å for each metal. Elements past Kr have def2's scalar-relativistic core potentials, and there is no other relativity, no spin–orbit coupling and no counterpoise correction. The second continuum is C-PCM, with 1.2 times the van der Waals radii (1.32 Å for H, and at least 2.4 Å for metals) and no surface tensions. The values in a vacuum are on the same structures. There most ions with two or more negative charges don't bind their last electrons, which only the basis holds in. CCSD(T) is a composite estimate of its basis limit in a vacuum, with ωB97M-V's solvation energy added: Hartree–Fock in quadruple zeta, MP2's correlation extrapolated from triple and quadruple zeta (both by PySCF), and Psi4's DLPNO-CCSD(T) less its local MP2 in triple zeta, with its normal cut-offs, but for a tight one on pairs and looser ones on triples. The bases are jun-cc-pV(n+d)Z for H, B to F and Al to Cl, cc-pwCVnZ for the d block, and aug-cc-pwCVnZ less its highest diffuse shell for the heavier p block, with core potentials from Cu on. The d block's outer cores and the heavier p block's d shells are correlated, and other cores are frozen. On 14 small reactions of ours, the local approximation was 0.014 eV (0.6% of their mean size) from canonical CCSD(T) on average, and at most 0.04 eV (3%), and bound every complex a little too weakly.", "charges_and_bond_orders": "Charges, Wiberg's bond orders (both in intrinsic atomic orbitals) and frontier levels are ωB97M-V's in SMD. Atoms are numbered by their lines in that point's own structure, and angles are in degrees.", "free_energies": "A free energy adds to each method's energy the zero-point and thermal terms of a rigid rotor and harmonic oscillator, with Grimme's free-rotor entropy for soft modes, at 1 mol/L. Each state is the lowest arrangement that was found for it, with no symmetry number or entropy of conformers, so values are for one bond. Changes of conformer and of hydrogen bonds, the moves of protons away from an intermediate's centre or within the reactants' and products' complexes, and a metal's uptake of water are all taken to be fast.", "barriers_and_rates": "The barrier is the largest rise in free energy along the path, from the separate reactants, their complex, or any intermediate that is reached before that rise's top. B3LYP-D4, with estimated thermal terms, judges which minima off the path are so reached. But where such a minimum seemed deep enough to raise the barrier, and its way in lay within about 30 kJ/mol of that top, ωB97M-V at 25 °C settles it for all methods. Every method's barrier is along the path that is lowest by ωB97M-V, which needn't be its own lowest. Rates are Eyring's, with no tunnelling or recrossing. The continuum is that of pure water at 25 °C at every temperature, which is a rough stand-in for a hot or concentrated bath, and its own entropy is counted in the energy. Bringing molecules together costs a gas's entropy here, so a barrier from the separate reactants probably grows too fast with temperature, by roughly 15 kJ/mol in 100 K, and these rates give no reliable activation energy."}, "known_errors": "These calculations missed their check against measurements, in every method. On 31 measured rates of molecules in water, ωB97M-V's barriers are 13 kJ/mol (17%) off on average, which is over a hundredfold in rate. It orders 49 of 53 clearly different pairs of molecules' rates rightly, but its differences are about as far off as the measured ones are large. Against 19 etch rates of Si, Ge and their compounds, each taken as one site's barrier, it's 27 kJ/mol (30%) off, and orders only 16 of 21 clear pairs rightly, so it doesn't predict selectivities. Its 22 activation energies are 30 kJ/mol (51%) too low on average. No molecule tested an oxidation, fluoride's attack on Si, or any bond of Si or Ge but Si–O, and nothing tested HfO₂, ZrO₂, a low-k film or any III–V compound but AlN. For Si–N bonds, ωB97M-V's barriers are 38 kJ/mol (40%) too low on average against six etch rates of silicon nitride, and they wrongly make it faster than silica in dilute HF. In our own tests, three new searches in place of the one, with an earlier and less thorough way of following them up, moved 102 barriers by 4 kJ/mol (6%) on average, 13 of them by over 10, and by at most 26. Converging and vibrating the structures again in a triple-zeta basis on every atom moved 21 smaller cases' barriers by 1.2 kJ/mol (1.4%) on average, and by at most 4. The forces leave out the grid's response. Adding it, on a finer grid, moved 34 structures' free energies by 0.3 kJ/mol on average (0.4% of a typical barrier), and by at most 3.", "separate_reactants": {"about": "The zero of every level is the cluster alone at 1 mol/L, and the etchant together with its waters at 1 mol/L, each in the continuum.", "cluster": {"centre": "Si3", "centre's_charge": 1.9, "centre's_neighbours": [{"atoms": "Si3–N2", "group": "NH(Si), which leaves", "length_ang": 1.697, "bond_order": 0.79, "charge": -1.2, "hydrogen_bonds_accepted": 0}, {"atoms": "Si3–O4", "group": "O(Si)", "length_ang": 1.627, "bond_order": 0.72, "charge": -1.01, "hydrogen_bonds_accepted": 0, "angle_from_the_leaving_atom": 106}, {"atoms": "Si3–O6", "group": "O(Si)", "length_ang": 1.635, "bond_order": 0.71, "charge": -1.01, "hydrogen_bonds_accepted": 0, "angle_from_the_leaving_atom": 114}, {"atoms": "Si3–O8", "group": "O(Si)", "length_ang": 1.626, "bond_order": 0.73, "charge": -1.01, "hydrogen_bonds_accepted": 0, "angle_from_the_leaving_atom": 112}], "highest_filled_eV": -9.997, "lowest_empty_eV": 0.778}, "etchant_with_its_waters": {"molecules": "F⁻ + 3 H₂O", "highest_filled_eV": -11.043, "imaginary_modes_counted_as_real_per_cm": ["44i"]}}, "mechanism": "associative: the centre takes a new group, and the bond breaks afterwards", "lowest_path_found": [{"point": "the reactants' complex", "molecules": "Si₅H₁₃NO₃ + F⁻ + 3 H₂O", "free_energy_at_25_C_kJ_per_mol": {"ωB97M-V": 28.1, "PBE0-D3(BJ)": 28.2, "r²SCAN-D4": 24.0, "LC-ωPBE-D3(BJ)": 31.2, "ωB97M-V in C-PCM": 33.9}, "energy_without_thermal_terms_by_ωB97M-V_kJ_per_mol": -39.8, "centre": "Si3", "centre's_charge": 1.88, "centre's_neighbours": [{"atoms": "Si3–N8", "group": "NH(Si), which leaves", "length_ang": 1.686, "bond_order": 0.81, "charge": -1.21, "hydrogen_bonds_accepted": 0}, {"atoms": "Si3–O2", "group": "O(Si)", "length_ang": 1.64, "bond_order": 0.7, "charge": -1.01, "hydrogen_bonds_accepted": 1, "angle_from_the_leaving_atom": 113}, {"atoms": "Si3–O4", "group": "O(Si)", "length_ang": 1.636, "bond_order": 0.71, "charge": -1.0, "hydrogen_bonds_accepted": 1, "angle_from_the_leaving_atom": 112}, {"atoms": "Si3–O6", "group": "O(Si)", "length_ang": 1.623, "bond_order": 0.73, "charge": -1.0, "hydrogen_bonds_accepted": 0, "angle_from_the_leaving_atom": 108}]}, {"point": "saddle 1", "what": "Between the two ends of its descents, Si3–O12 forms and H30 moves from O12 to F10.", "unstable_mode_per_cm": "88i", "that_mode_mostly_changes": ["Si3–O12"], "free_energy_at_25_C_kJ_per_mol": {"ωB97M-V": 74.3, "PBE0-D3(BJ)": 79.4, "r²SCAN-D4": 71.5, "LC-ωPBE-D3(BJ)": 78.8, "ωB97M-V in C-PCM": 74.0}, "energy_without_thermal_terms_by_ωB97M-V_kJ_per_mol": -7.5, "centre": "Si3", "centre's_charge": 1.82, "centre's_neighbours": [{"atoms": "Si3–N8", "group": "NH(Si), which leaves", "length_ang": 1.71, "bond_order": 0.8, "charge": -1.17, "hydrogen_bonds_accepted": 0}, {"atoms": "Si3–O2", "group": "O(Si)", "length_ang": 1.638, "bond_order": 0.7, "charge": -1.0, "hydrogen_bonds_accepted": 0, "angle_from_the_leaving_atom": 123}, {"atoms": "Si3–O4", "group": "O(Si)", "length_ang": 1.665, "bond_order": 0.67, "charge": -1.0, "hydrogen_bonds_accepted": 1, "angle_from_the_leaving_atom": 121}, {"atoms": "Si3–O6", "group": "O(Si)", "length_ang": 1.701, "bond_order": 0.59, "charge": -1.02, "hydrogen_bonds_accepted": 0, "angle_from_the_leaving_atom": 95}, {"atoms": "Si3–O12", "group": "OH₂", "length_ang": 2.192, "bond_order": 0.25, "charge": -0.72, "hydrogen_bonds_accepted": 1, "angle_from_the_leaving_atom": 83}], "other_changing_bonds": [{"atoms": "F10–H30", "length_ang": 1.384, "bond_order": 0.23}, {"atoms": "O12–H30", "length_ang": 1.05, "bond_order": 0.61}]}, {"point": "intermediate 1", "what": "an adduct", "molecules": "Si₅H₁₄NO₄⁻ + HF + 2 H₂O", "free_energy_at_25_C_kJ_per_mol": {"ωB97M-V": 62.2, "PBE0-D3(BJ)": 63.1, "r²SCAN-D4": 56.3, "LC-ωPBE-D3(BJ)": 64.9, "ωB97M-V in C-PCM": 54.8}, "energy_without_thermal_terms_by_ωB97M-V_kJ_per_mol": -20.9, "centre": "Si3", "centre's_charge": 1.81, "centre's_neighbours": [{"atoms": "Si3–N8", "group": "NH(Si), which leaves", "length_ang": 1.753, "bond_order": 0.72, "charge": -1.16, "hydrogen_bonds_accepted": 1}, {"atoms": "Si3–O2", "group": "O(Si)", "length_ang": 1.684, "bond_order": 0.64, "charge": -1.01, "hydrogen_bonds_accepted": 0, "angle_from_the_leaving_atom": 119}, {"atoms": "Si3–O4", "group": "O(Si)", "length_ang": 1.678, "bond_order": 0.67, "charge": -1.01, "hydrogen_bonds_accepted": 0, "angle_from_the_leaving_atom": 124}, {"atoms": "Si3–O6", "group": "O(Si)", "length_ang": 1.783, "bond_order": 0.5, "charge": -1.02, "hydrogen_bonds_accepted": 0, "angle_from_the_leaving_atom": 88}, {"atoms": "Si3–O12", "group": "OH", "length_ang": 1.805, "bond_order": 0.51, "charge": -0.83, "hydrogen_bonds_accepted": 1, "angle_from_the_leaving_atom": 91}]}, {"point": "saddle 2", "what": "Between the two ends of its descents, H23 moves from O12 to N8 and H30 moves from F10 to O12.", "unstable_mode_per_cm": "1060i", "that_mode_mostly_changes": ["N8–H23", "O12–H23"], "free_energy_at_25_C_kJ_per_mol": {"ωB97M-V": 83.8, "PBE0-D3(BJ)": 76.8, "r²SCAN-D4": 67.2, "LC-ωPBE-D3(BJ)": 81.0, "ωB97M-V in C-PCM": 82.6}, "energy_without_thermal_terms_by_ωB97M-V_kJ_per_mol": 3.1, "centre": "Si3", "centre's_charge": 1.82, "centre's_neighbours": [{"atoms": "Si3–N8", "group": "NH(Si), which leaves", "length_ang": 1.813, "bond_order": 0.59, "charge": -1.07, "hydrogen_bonds_accepted": 1}, {"atoms": "Si3–O2", "group": "O(Si)", "length_ang": 1.68, "bond_order": 0.66, "charge": -1.0, "hydrogen_bonds_accepted": 0, "angle_from_the_leaving_atom": 119}, {"atoms": "Si3–O4", "group": "O(Si)", "length_ang": 1.76, "bond_order": 0.52, "charge": -1.02, "hydrogen_bonds_accepted": 0, "angle_from_the_leaving_atom": 88}, {"atoms": "Si3–O6", "group": "O(Si)", "length_ang": 1.773, "bond_order": 0.54, "charge": -1.01, "hydrogen_bonds_accepted": 1, "angle_from_the_leaving_atom": 90}, {"atoms": "Si3–O13", "group": "OH", "length_ang": 1.68, "bond_order": 0.71, "charge": -0.9, "hydrogen_bonds_accepted": 0, "angle_from_the_leaving_atom": 119}], "other_changing_bonds": [{"atoms": "N8–H23", "length_ang": 1.318, "bond_order": 0.4}, {"atoms": "F10–H30", "length_ang": 1.263, "bond_order": 0.31}, {"atoms": "O12–H23", "length_ang": 1.203, "bond_order": 0.44}, {"atoms": "O12–H30", "length_ang": 1.107, "bond_order": 0.53}]}, {"point": "intermediate 2", "what": "an adduct", "molecules": "Si₅H₁₅NO₄ + F⁻ + 2 H₂O", "free_energy_at_25_C_kJ_per_mol": {"ωB97M-V": 30.7, "PBE0-D3(BJ)": 36.1, "r²SCAN-D4": 26.2, "LC-ωPBE-D3(BJ)": 34.1, "ωB97M-V in C-PCM": 32.1}, "energy_without_thermal_terms_by_ωB97M-V_kJ_per_mol": -58.5, "centre": "Si3", "centre's_charge": 1.84, "centre's_neighbours": [{"atoms": "Si3–N8", "group": "NH₂(Si), which leaves", "length_ang": 2.057, "bond_order": 0.38, "charge": -0.94, "hydrogen_bonds_accepted": 0}, {"atoms": "Si3–O2", "group": "O(Si)", "length_ang": 1.68, "bond_order": 0.63, "charge": -1.01, "hydrogen_bonds_accepted": 1, "angle_from_the_leaving_atom": 85}, {"atoms": "Si3–O4", "group": "O(Si)", "length_ang": 1.668, "bond_order": 0.67, "charge": -1.02, "hydrogen_bonds_accepted": 0, "angle_from_the_leaving_atom": 84}, {"atoms": "Si3–O6", "group": "O(Si)", "length_ang": 1.725, "bond_order": 0.57, "charge": -1.02, "hydrogen_bonds_accepted": 0, "angle_from_the_leaving_atom": 176}, {"atoms": "Si3–O13", "group": "OH", "length_ang": 1.652, "bond_order": 0.76, "charge": -0.92, "hydrogen_bonds_accepted": 0, "angle_from_the_leaving_atom": 89}]}, {"point": "saddle 3", "what": "Between the two ends of its descents, Si3–F10 forms.", "unstable_mode_per_cm": "110i", "that_mode_mostly_changes": ["Si3–F10"], "free_energy_at_25_C_kJ_per_mol": {"ωB97M-V": 64.5, "PBE0-D3(BJ)": 75.9, "r²SCAN-D4": 62.9, "LC-ωPBE-D3(BJ)": 70.5, "ωB97M-V in C-PCM": 71.9}, "energy_without_thermal_terms_by_ωB97M-V_kJ_per_mol": -21.8, "centre": "Si3", "centre's_charge": 1.83, "centre's_neighbours": [{"atoms": "Si3–N8", "group": "NH₂(Si), which leaves", "length_ang": 2.005, "bond_order": 0.4, "charge": -0.93, "hydrogen_bonds_accepted": 0}, {"atoms": "Si3–O2", "group": "O(Si)", "length_ang": 1.721, "bond_order": 0.6, "charge": -1.01, "hydrogen_bonds_accepted": 0, "angle_from_the_leaving_atom": 166}, {"atoms": "Si3–O4", "group": "O(Si)", "length_ang": 1.672, "bond_order": 0.64, "charge": -1.02, "hydrogen_bonds_accepted": 0, "angle_from_the_leaving_atom": 92}, {"atoms": "Si3–O6", "group": "O(Si)", "length_ang": 1.698, "bond_order": 0.61, "charge": -1.0, "hydrogen_bonds_accepted": 0, "angle_from_the_leaving_atom": 82}, {"atoms": "Si3–F10", "group": "F", "length_ang": 2.561, "bond_order": 0.11, "charge": -0.69, "hydrogen_bonds_accepted": 2, "angle_from_the_leaving_atom": 76}, {"atoms": "Si3–O13", "group": "OH", "length_ang": 1.701, "bond_order": 0.66, "charge": -0.93, "hydrogen_bonds_accepted": 0, "angle_from_the_leaving_atom": 87}]}, {"point": "intermediate 3", "what": "an adduct", "molecules": "Si₅H₁₅NO₄F⁻ + 2 H₂O", "free_energy_at_25_C_kJ_per_mol": {"ωB97M-V": 23.4, "PBE0-D3(BJ)": 38.5, "r²SCAN-D4": 22.4, "LC-ωPBE-D3(BJ)": 31.8, "ωB97M-V in C-PCM": 23.2}, "energy_without_thermal_terms_by_ωB97M-V_kJ_per_mol": -74.5, "centre": "Si3", "centre's_charge": 1.82, "centre's_neighbours": [{"atoms": "Si3–N8", "group": "NH₂(Si), which leaves", "length_ang": 2.024, "bond_order": 0.39, "charge": -0.92, "hydrogen_bonds_accepted": 0}, {"atoms": "Si3–O2", "group": "O(Si)", "length_ang": 1.759, "bond_order": 0.54, "charge": -1.03, "hydrogen_bonds_accepted": 0, "angle_from_the_leaving_atom": 90}, {"atoms": "Si3–O4", "group": "O(Si)", "length_ang": 1.761, "bond_order": 0.53, "charge": -1.01, "hydrogen_bonds_accepted": 0, "angle_from_the_leaving_atom": 84}, {"atoms": "Si3–O6", "group": "O(Si)", "length_ang": 1.764, "bond_order": 0.53, "charge": -0.99, "hydrogen_bonds_accepted": 1, "angle_from_the_leaving_atom": 175}, {"atoms": "Si3–F10", "group": "F", "length_ang": 1.713, "bond_order": 0.48, "charge": -0.65, "hydrogen_bonds_accepted": 0, "angle_from_the_leaving_atom": 85}, {"atoms": "Si3–O12", "group": "OH", "length_ang": 1.762, "bond_order": 0.57, "charge": -0.9, "hydrogen_bonds_accepted": 1, "angle_from_the_leaving_atom": 88}]}, {"point": "saddle 4", "what": "Between the two ends of its descents, Si3–N8 breaks.", "unstable_mode_per_cm": "62i", "that_mode_mostly_changes": ["Si3–N8"], "free_energy_at_25_C_kJ_per_mol": {"ωB97M-V": 32.4, "PBE0-D3(BJ)": 48.3, "r²SCAN-D4": 30.7, "LC-ωPBE-D3(BJ)": 46.3, "ωB97M-V in C-PCM": 29.9}, "energy_without_thermal_terms_by_ωB97M-V_kJ_per_mol": -56.1, "centre": "Si3", "centre's_charge": 1.86, "centre's_neighbours": [{"atoms": "Si3–N8", "group": "NH₂(Si), which leaves", "length_ang": 2.74, "bond_order": 0.11, "charge": -0.99, "hydrogen_bonds_accepted": 0}, {"atoms": "Si3–O2", "group": "O(Si)", "length_ang": 1.73, "bond_order": 0.58, "charge": -1.03, "hydrogen_bonds_accepted": 0, "angle_from_the_leaving_atom": 85}, {"atoms": "Si3–O4", "group": "O(Si)", "length_ang": 1.716, "bond_order": 0.6, "charge": -1.01, "hydrogen_bonds_accepted": 0, "angle_from_the_leaving_atom": 77}, {"atoms": "Si3–O6", "group": "O(Si)", "length_ang": 1.707, "bond_order": 0.59, "charge": -1.0, "hydrogen_bonds_accepted": 1, "angle_from_the_leaving_atom": 175}, {"atoms": "Si3–F10", "group": "F", "length_ang": 1.705, "bond_order": 0.5, "charge": -0.62, "hydrogen_bonds_accepted": 0, "angle_from_the_leaving_atom": 81}, {"atoms": "Si3–O12", "group": "OH", "length_ang": 1.724, "bond_order": 0.62, "charge": -0.88, "hydrogen_bonds_accepted": 1, "angle_from_the_leaving_atom": 81}]}, {"point": "the products' complex", "molecules": "Si₄H₁₀O₄F⁻ + SiH₅N + 2 H₂O", "free_energy_at_25_C_kJ_per_mol": {"ωB97M-V": 1.2, "PBE0-D3(BJ)": 13.6, "r²SCAN-D4": -2.2, "LC-ωPBE-D3(BJ)": 15.7, "ωB97M-V in C-PCM": -2.2}, "energy_without_thermal_terms_by_ωB97M-V_kJ_per_mol": -88.8, "centre": "Si3", "centre's_charge": 1.88, "centre's_neighbours": [{"atoms": "Si3–N8", "group": "NH₂(Si), which leaves", "length_ang": 3.812, "bond_order": 0, "charge": -1.01, "hydrogen_bonds_accepted": 1}, {"atoms": "Si3–O2", "group": "O(Si)", "length_ang": 1.757, "bond_order": 0.52, "charge": -1.03, "hydrogen_bonds_accepted": 0}, {"atoms": "Si3–O4", "group": "O(Si)", "length_ang": 1.676, "bond_order": 0.66, "charge": -1.02, "hydrogen_bonds_accepted": 0}, {"atoms": "Si3–O6", "group": "O(Si)", "length_ang": 1.679, "bond_order": 0.65, "charge": -1.02, "hydrogen_bonds_accepted": 0}, {"atoms": "Si3–F10", "group": "F", "length_ang": 1.768, "bond_order": 0.44, "charge": -0.61, "hydrogen_bonds_accepted": 2}, {"atoms": "Si3–O12", "group": "OH", "length_ang": 1.666, "bond_order": 0.73, "charge": -0.91, "hydrogen_bonds_accepted": 0}]}], "barrier": {"at_25_C_kJ_per_mol": {"ωB97M-V": 83.8, "PBE0-D3(BJ)": 79.4, "r²SCAN-D4": 71.5, "LC-ωPBE-D3(BJ)": 81.0, "ωB97M-V in C-PCM": 82.6}, "range_over_the_methods_kJ_per_mol": 12.3, "that_range_as_percent_of_ωB97M-V's_barrier": 15, "by_ωB97M-V_it_runs": "from the separate reactants to saddle 2", "its_parts_by_ωB97M-V_kJ_per_mol": {"energy_in_a_vacuum": -60.9, "the_continuum": 64.0, "zero_point_energy": 8.1, "thermal_enthalpy": -11.8, "minus_T_times_entropy": 84.4}, "the_same_rise_by_the_structures'_B3LYP-D4_kJ_per_mol": 91.1}, "rates": [{"celsius": 25, "barrier_by_ωB97M-V_kJ_per_mol": 83.8, "log10_of_the_rate_per_second_with_1_mol_per_L_of_etchant": {"ωB97M-V": -1.9, "PBE0-D3(BJ)": -1.1, "r²SCAN-D4": 0.3, "LC-ωPBE-D3(BJ)": -1.4, "ωB97M-V in C-PCM": -1.7}, "log10_of_the_dilute_rate_constant_from_the_separate_reactants_by_ωB97M-V_L_per_mol_s": -1.9}, {"celsius": 80, "barrier_by_ωB97M-V_kJ_per_mol": 97.9, "log10_of_the_rate_per_second_with_1_mol_per_L_of_etchant": {"ωB97M-V": -1.6, "PBE0-D3(BJ)": -0.7, "r²SCAN-D4": 0.4, "LC-ωPBE-D3(BJ)": -1.2, "ωB97M-V in C-PCM": -1.4}}], "net_reaction": {"about": "That bond's reaction with the neutral reagent, between separate molecules in the continuum with no explicit water, each at 1 mol/L but for water, which is pure. Against eight measured equilibria, ωB97M-V's net reactions are 28 kJ/mol (109%) too favourable for the four in which HF replaces a borate's OH, and 6 (47%) off on average for the rest. Against the NBS tables (Wagman et al., J. Phys. Chem. Ref. Data 11, Suppl. 2, 1982), ωB97M-V in SMD hydrates a lone HF 14 kJ/mol (43%) too weakly, and a water 4 kJ/mol (16%) too strongly, which by itself makes the side with HF too high.", "smiles": "F + [SiH3]N[Si](O[SiH3])(O[SiH3])O[SiH3] >> F[Si](O[SiH3])(O[SiH3])O[SiH3] + N[SiH3]", "free_energy_at_25_C_kJ_per_mol": {"ωB97M-V": -66.6, "PBE0-D3(BJ)": -61.6, "r²SCAN-D4": -71.6, "LC-ωPBE-D3(BJ)": -59.2, "CCSD(T)": -68.1, "ωB97M-V in C-PCM": -69.0}, "energy_without_thermal_terms_by_ωB97M-V_kJ_per_mol": -57.2}, "other_saddles_or_held_points": {"about": "These are the structures' own B3LYP-D4 energies, with no thermal terms, above the reactants' complex. None is on the paths above.", "list": [{"between": ["the reactants' complex", "an adduct"], "is_a_saddle": true, "energy_kJ_per_mol": 15.1, "changing_bonds_ang": ["Si–F 2.22"]}, {"between": ["the reactants' complex", "an adduct"], "is_a_saddle": true, "energy_kJ_per_mol": 28.2, "changing_bonds_ang": ["Si–O 2.21"]}, {"between": ["intermediate 3", "an adduct"], "is_a_saddle": true, "energy_kJ_per_mol": 76.0, "changing_bonds_ang": ["Si–O 2.09", "N–H 1.28", "O–H 1.24"]}]}, "starts_in_the_search": 8810, "series": ["Si–NHSiH₃, with NH₂ or OSiH₃ on the centre, in which what changes is the number of OSiH₃ groups on the centre", "Si(OSiH₃)₃–NHSiH₃ with each etchant"], "structures_ang": {"the separate cluster": ["Si -1.515 -2.627 -0.269", "N -1.395 -1.097 0.542", "Si -0.470 0.241 0.056", "O 0.039 -0.096 -1.452", "Si 1.338 -0.160 -2.464", "O 0.831 0.514 1.007", "Si 1.923 -0.288 1.950", "O -1.337 1.615 0.076", "Si -1.200 3.212 0.478", "H -2.203 -3.566 0.648", "H -2.288 -2.540 -1.535", "H -0.168 -3.153 -0.604", "H -1.940 -1.002 1.400", "H 2.587 -0.250 -1.671", "H 1.365 1.059 -3.306", "H 1.194 -1.359 -3.321", "H 3.128 0.563 2.068", "H 1.342 -0.527 3.292", "H 2.277 -1.586 1.326", "H -1.020 3.349 1.943", "H -0.039 3.812 -0.222", "H -2.448 3.885 0.057"], "the reactants' complex": ["Si 0.061 -2.950 -0.457", "O 0.612 -1.442 -0.057", "Si 0.046 -0.084 0.669", "O 1.359 0.877 0.851", "Si 2.953 0.701 1.272", "O -0.577 -0.478 2.115", "Si -0.523 -0.373 3.757", "N -1.167 0.673 -0.225", "Si -2.805 0.975 0.230", "F -0.151 1.314 -2.802", "O 1.115 3.064 -1.271", "O -1.937 -0.472 -3.523", "O 1.885 -0.348 -2.667", "H -1.150 -2.829 -1.305", "H -0.268 -3.706 0.775", "H 1.139 -3.631 -1.204", "H 3.466 2.042 1.623", "H 3.715 0.145 0.131", "H 3.059 -0.212 2.436", "H 0.504 0.618 4.161", "H -1.855 0.050 4.245", "H -0.182 -1.703 4.314", "H -0.900 0.943 -1.186", "H -3.594 -0.275 0.398", "H -3.428 1.789 -0.841", "H -2.885 1.715 1.516", "H 1.189 2.536 -0.459", "H 0.643 2.455 -1.895", "H -1.261 0.208 -3.262", "H -1.937 -1.104 -2.789", "H 1.118 0.279 -2.740", "H 1.755 -0.777 -1.807"], "saddle 1": ["Si -2.760 -0.073 -0.641", "O -1.313 0.213 0.067", "Si 0.322 0.128 0.040", "O 0.960 -0.262 1.528", "Si 2.103 0.541 2.417", "O 0.677 1.791 0.093", "Si -0.176 3.176 0.262", "N 1.211 -0.159 -1.392", "Si 2.055 1.062 -2.281", "F -1.973 -2.825 1.182", "O -0.572 -3.053 -2.618", "O -0.045 -2.030 -0.073", "O -1.213 -1.346 3.187", "H -2.709 -1.265 -1.519", "H -3.134 1.103 -1.467", "H -3.784 -0.261 0.412", "H 3.285 0.865 1.584", "H 1.553 1.784 3.007", "H 2.504 -0.375 3.510", "H -1.141 3.358 -0.852", "H 0.783 4.307 0.253", "H -0.928 3.195 1.542", "H 1.237 -1.098 -1.781", "H 2.648 0.383 -3.464", "H 3.162 1.693 -1.518", "H 1.173 2.149 -2.778", "H -1.335 -2.545 -2.932", "H -0.401 -2.693 -1.718", "H 0.718 -2.523 0.264", "H -0.871 -2.374 0.477", "H -1.578 -1.939 2.475", "H -0.458 -0.926 2.737"], "intermediate 1": ["Si -2.342 0.778 1.411", "O -0.924 0.646 0.614", "Si 0.234 -0.500 0.190", "O 0.807 -1.500 1.410", "Si 2.077 -1.312 2.436", "O 1.529 0.683 0.510", "Si 1.437 2.252 0.939", "N 0.792 -0.574 -1.470", "Si 2.328 0.053 -1.982", "F -2.068 -3.103 1.496", "O -2.865 -0.934 -2.080", "O -1.024 -1.751 -0.143", "O -1.159 1.133 -2.754", "H -2.601 2.220 1.646", "H -2.285 0.081 2.722", "H -3.475 0.218 0.631", "H 2.070 -2.506 3.321", "H 3.381 -1.275 1.732", "H 1.949 -0.110 3.297", "H 2.827 2.776 1.033", "H 0.795 2.456 2.264", "H 0.711 3.086 -0.057", "H 0.437 -1.351 -2.029", "H 2.514 -0.431 -3.380", "H 3.500 -0.426 -1.208", "H 2.367 1.535 -2.038", "H -2.376 -0.123 -2.360", "H -3.629 -0.604 -1.584", "H -1.591 -2.482 0.773", "H -1.689 -1.499 -0.824", "H -1.290 1.927 -2.214", "H -0.434 0.638 -2.300"], "saddle 2": ["Si -1.334 3.140 -0.150", "O -0.569 1.926 0.652", "Si -0.344 0.301 0.292", "O -0.945 0.560 -1.342", "Si -2.004 -0.131 -2.361", "O 0.332 0.043 1.911", "Si 0.641 1.154 3.073", "N 1.224 -0.227 -0.449", "Si 1.791 0.619 -1.903", "F 0.710 -4.100 0.627", "O 0.729 -2.564 2.793", "O 0.953 -2.617 -1.204", "O -1.537 -0.851 0.561", "H -0.623 3.548 -1.385", "H -2.737 2.791 -0.486", "H -1.354 4.300 0.777", "H -1.936 0.583 -3.663", "H -3.405 -0.052 -1.867", "H -1.686 -1.566 -2.611", "H -0.582 1.821 3.589", "H 1.261 0.422 4.211", "H 1.604 2.198 2.636", "H 1.056 -1.479 -0.825", "H 1.513 2.069 -1.858", "H 3.263 0.422 -1.936", "H 1.212 0.008 -3.117", "H 0.607 -1.650 2.453", "H 0.714 -3.138 1.989", "H 0.156 -2.677 -1.755", "H 0.825 -3.314 -0.354", "H 1.963 -0.299 0.256", "H -1.495 -1.238 1.447"], "intermediate 2": ["Si 1.026 -2.260 -1.357", "O 0.185 -1.152 -0.462", "Si 0.490 0.476 -0.186", "O 0.138 1.560 -1.404", "Si 1.105 2.216 -2.568", "O 2.151 0.373 -0.644", "Si 3.589 0.432 0.120", "N -1.525 0.594 0.212", "Si -2.573 -0.426 -0.816", "F -1.110 0.299 3.001", "O -0.663 -2.204 2.243", "O -3.698 0.578 3.242", "O 0.802 0.962 1.361", "H 2.306 -2.631 -0.709", "H 0.165 -3.464 -1.439", "H 1.287 -1.752 -2.725", "H 1.656 1.184 -3.478", "H 0.237 3.124 -3.358", "H 2.214 3.014 -1.991", "H 4.649 0.116 -0.871", "H 3.677 -0.557 1.227", "H 3.865 1.781 0.680", "H -4.064 -0.126 2.686", "H -3.930 0.172 -0.822", "H -2.636 -1.779 -0.233", "H -2.047 -0.443 -2.195", "H -0.397 -2.021 1.325", "H -1.660 0.373 1.213", "H -2.712 0.466 3.170", "H -0.847 -1.303 2.609", "H -1.778 1.583 0.124", "H 0.096 0.814 2.045"], "saddle 3": ["Si 2.930 1.160 0.778", "O 1.644 0.363 0.169", "Si -0.014 0.799 0.018", "O 0.036 1.770 -1.343", "Si 0.772 1.738 -2.800", "O -0.379 -0.757 -0.555", "Si 0.569 -2.054 -0.878", "N -2.012 0.929 0.129", "Si -2.919 0.062 -1.155", "F -0.566 -0.329 2.249", "O -1.954 -2.486 1.875", "O 1.531 -1.549 3.163", "O 0.043 1.976 1.244", "H 2.893 1.275 2.259", "H 4.150 0.395 0.411", "H 3.061 2.531 0.215", "H 2.249 1.830 -2.666", "H 0.449 0.492 -3.542", "H 0.291 2.902 -3.584", "H -0.337 -3.110 -1.401", "H 1.251 -2.593 0.324", "H 1.586 -1.770 -1.921", "H 1.945 -1.963 2.392", "H -4.251 0.714 -1.240", "H -3.110 -1.347 -0.766", "H -2.241 0.212 -2.455", "H -2.318 -2.439 0.979", "H -2.221 0.528 1.052", "H 0.739 -1.070 2.790", "H -1.424 -1.647 1.978", "H -2.276 1.917 0.193", "H -0.116 1.523 2.090"], "intermediate 3": ["Si -2.169 1.999 -0.314", "O -0.572 1.687 -0.258", "Si 0.352 0.195 -0.371", "O -1.128 -0.759 -0.403", "Si -1.752 -1.831 0.644", "O 0.519 0.028 1.377", "Si 0.261 1.140 2.544", "N 0.142 0.216 -2.384", "Si -0.966 -1.020 -3.067", "F 1.295 -1.212 -0.621", "O 2.309 -1.819 2.209", "O 1.830 1.131 -0.577", "O 3.888 0.291 0.993", "H -2.742 1.726 -1.661", "H -2.354 3.450 -0.037", "H -2.980 1.254 0.682", "H -2.928 -2.470 -0.009", "H -0.796 -2.912 1.008", "H -2.230 -1.209 1.908", "H 1.025 2.396 2.320", "H 0.724 0.548 3.828", "H -1.172 1.498 2.706", "H -0.145 1.158 -2.670", "H -0.733 -0.996 -4.538", "H -2.371 -0.651 -2.833", "H -0.612 -2.366 -2.584", "H 1.597 -1.225 1.856", "H 2.327 -2.569 1.597", "H 1.084 0.105 -2.773", "H 1.654 2.074 -0.456", "H 3.499 -0.472 1.464", "H 3.142 0.614 0.422"], "saddle 4": ["Si -2.248 1.868 -0.276", "O -0.692 1.474 0.021", "Si 0.090 -0.065 0.136", "O -1.439 -0.837 0.025", "Si -1.889 -2.401 -0.065", "O 0.340 -0.096 1.824", "Si -0.036 1.029 2.958", "N -0.333 -0.234 -2.566", "Si 0.437 1.018 -3.481", "F 0.836 -1.570 -0.156", "O 2.251 -1.863 2.701", "O 1.560 0.645 -0.417", "O 3.793 -0.158 0.975", "H -3.195 1.404 0.770", "H -2.728 1.374 -1.594", "H -2.318 3.354 -0.307", "H -1.353 -3.219 1.055", "H -3.374 -2.442 0.011", "H -1.486 -3.041 -1.345", "H 0.653 2.321 2.711", "H 0.421 0.496 4.266", "H -1.497 1.277 3.035", "H 0.012 -1.183 -2.708", "H -0.039 1.119 -4.891", "H 1.892 0.742 -3.514", "H 0.176 2.330 -2.843", "H 1.498 -1.322 2.363", "H 2.135 -2.734 2.291", "H -1.352 -0.253 -2.564", "H 1.474 1.606 -0.482", "H 3.400 -0.794 1.608", "H 3.013 0.159 0.458"], "the products' complex": ["Si -1.009 -0.788 -3.003", "O -1.450 -0.637 -1.446", "Si -0.598 -0.611 0.091", "O -1.526 -1.876 0.680", "Si -2.741 -2.721 -0.038", "O -1.112 0.954 0.412", "Si -2.159 1.915 -0.416", "N 1.994 1.852 1.414", "Si 1.673 2.887 0.055", "F 0.217 -0.570 1.659", "O 2.138 -2.153 2.672", "O 0.856 -0.900 -0.671", "O 3.344 -0.538 0.676", "H -2.235 -0.681 -3.840", "H -0.070 0.280 -3.440", "H -0.377 -2.102 -3.297", "H -3.913 -1.871 -0.360", "H -3.174 -3.742 0.951", "H -2.300 -3.434 -1.262", "H -3.498 1.293 -0.563", "H -2.317 3.154 0.387", "H -1.648 2.299 -1.755", "H 2.405 2.305 2.231", "H 0.487 3.774 0.205", "H 1.470 2.060 -1.156", "H 2.869 3.747 -0.124", "H 2.276 -1.904 3.598", "H 1.359 -1.629 2.380", "H 1.224 1.248 1.716", "H 1.679 -0.843 -0.143", "H 3.006 0.353 0.952", "H 3.129 -1.120 1.435"]}, "run_times": ["search by a learned potential (OrbMol-v2) plus a model of solvation (32 atoms): 1,153 s on 32 vCPUs (AMD EPYC).", "convergence of saddles, with the descents to their ends, by B3LYP-D4 in C-PCM water, in PySCF, 8 runs (32 atoms): 668 to 1,504 s each on 16 vCPUs (AMD EPYC, Intel Xeon).", "relaxation of the lowest candidates by B3LYP-D4 in C-PCM water, in PySCF, 6 runs (32 atoms): 558 to 1,025 s each on 16 vCPUs (AMD EPYC).", "vibrations by B3LYP-D4 in C-PCM water, in PySCF, 9 runs (32 atoms): 694 to 1,605 s each on 32 vCPUs (AMD EPYC, Intel Xeon).", "search by a learned potential (OrbMol-v2) plus a model of solvation, 3 runs (10 to 22 atoms): 170 to 442 s each on 16 vCPUs (AMD EPYC, Intel Xeon).", "relaxation of the lowest candidates by B3LYP-D4 in C-PCM water, in PySCF, 2 runs (17 to 22 atoms): 213 to 299 s each on 8 vCPUs (AMD EPYC).", "vibrations by B3LYP-D4 in C-PCM water, in PySCF, 2 runs (17 to 22 atoms): 227 to 541 s each on 16 vCPUs (AMD EPYC).", "relaxation of the lowest candidates by B3LYP-D4 in C-PCM water, in PySCF, 3 runs (2 to 10 atoms): 12 to 149 s each on 4 vCPUs (AMD EPYC, Intel Xeon).", "vibrations by B3LYP-D4 in C-PCM water, in PySCF, 3 runs (2 to 10 atoms): 7 to 75 s each on 4 vCPUs (AMD EPYC, Intel Xeon).", "search by a learned potential (OrbMol-v2) plus a model of solvation, 2 runs (2 to 7 atoms): 11 to 22 s each on 4 vCPUs (AMD EPYC).", "def2-TZVPD single points in PySCF, in four functionals in SMD water, and in ωB97M-V also in C-PCM and a vacuum, 9 runs (32 atoms): 713 to 1,182 s each on 8 vCPUs (AMD EPYC, Intel Xeon).", "def2-TZVPD single points in PySCF, in four functionals in SMD water, and in ωB97M-V also in C-PCM and a vacuum, 5 runs (2 to 22 atoms): 11 to 565 s each on 4 vCPUs (AMD EPYC, Intel Xeon)."]}